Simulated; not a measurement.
{"material": "amorphous Al₄₁Ca₂₇Ge₂₁Si₁₁ oxide", "family": "silicate glasses and oxynitrides", "design": {"base": "Al", "second": "Ca", "second_percent": 27, "third": "Si", "third_percent": 11, "fourth": "Ge", "fourth_percent": 21, "nitrogen": 0}, "nominal_atomic_percent": {"Al": 16.24, "Ca": 10.69, "Ge": 8.32, "O": 60.4, "Si": 4.36}, "method": "One cell of this glass, which learned potentials quenched from the melt and DFT then relaxed. One cell's values scatter about the glass's. Springs kept the hot anions from pairing. So fast a quench leaves more disorder than a real glass has, and the composition may really crystallise or unmix. VASP then calculated the cells in r²SCAN+rVV10 at one k-point, without spin. A cell counts as relaxed if no force is over 0.15 eV/Å. A learned potential proposes how the ions follow a strain or a field, and directions in which it slides are pinned. That can leave one cell's modulus a fifth too high. The moduli are Voigt's averages, an upper bound. Neighbours are counted within 1.32 times the cation's usual distance to its three nearest anions, and their means are over the cations. The mean bond length averages each kind of bond's median. The formation energy is from the elements' crystals and molecules, whose runs had their own cutoff and k-meshes, with no correction. The electrons' responses are plain r²SCAN's. The spectrum is of independent electrons on a finer mesh, with the empty bands raised by HSE06's shift. Tauc's line is fitted where α is 30,000 to 200,000 per cm, and no gap is given where it ends well below the cells' lowest transitions. The index is at 633 nm, from ε∞ in a finite field, with that spectrum's dispersion.", "check_against_measurements": {"summary": "Against measurements on dense films and bulk glasses of oxides and oxynitrides, this method's mean error, and its root-mean-square error in a change, were: density 1% low and 5% (45 cases); Young's modulus 18% low and 21% (29 cases); index 1% high and 3% (34 cases); dielectric constant κ 3% low and 37% (76 cases); Tauc gap 13% low and 23% (31 cases, and 1 with no value). Over amorphous materials of all sorts, they were 1% high and 2% for 50 bond lengths, and 1% high and 13% for 53 coordination numbers. No formation energy or thermal conductivity was compared.", "properties": {"density": {"bar": "met", "least_change_taken_as_resolved": "12%"}, "Young's modulus": {"bar": "missed, with an error in a change of 21% (23% among films), against a bar of 11% and 64% for predicting no change", "least_change_taken_as_resolved": "26%"}, "refractive index": {"bar": "missed, with an error in a change of 4.1% among films, against a bar of 3.5% and 19% for predicting no change", "least_change_taken_as_resolved": "7%"}, "dielectric constant κ": {"bar": "missed, with an error in a change of 37% (45% among films), against a bar of 15% and 90% for predicting no change", "least_change_taken_as_resolved": "45%"}, "Tauc gap": {"bar": "missed, with an error in a change of 23%, against a bar of 9% and 39% for predicting no change", "least_change_taken_as_resolved": "26%"}, "mean bond length": {"bar": "missed, with an error in a change of 2.7% among films, against a bar of 2% and 22% for predicting no change", "least_change_taken_as_resolved": "4%"}, "mean coordination number": {"bar": "missed, with an error in a change of 13% (15% among films), against a bar of 10% and 69% for predicting no change", "least_change_taken_as_resolved": "17%"}}}, "atoms_in_the_cell": {"Al": 16, "Ca": 10, "Ge": 8, "O": 60, "Si": 5}, "density_g_per_cm3": 3.292, "youngs_modulus_gpa": 90.496, "mean_coordination": 4.897, "mean_bond_length_angstrom": 1.997, "formation_energy_ev_per_atom": -2.915, "static_dielectric_constant": 8.908, "refractive_index": 1.679, "tauc_gap_ev": 5.06, "bulk_modulus_gpa": 77.534, "shear_modulus_gpa": 34.66, "electronic_dielectric_constant": 2.769, "hse06_gap_between_levels_at_gamma_ev": 5.261, "failures": [], "structure_from_the_learned_potential": {"cubic_cell_side_angstrom": 10.838, "positions_angstrom": {"Al": [[9.93, 0.286, 3.741], [8.587, 8.352, 4.091], [9.819, 2.29, 5.948], [0.103, 8.945, 10.374], [1.312, 10.02, 1.969], [8.875, 9.65, 1.256], [8.69, 6.392, 1.793], [3.438, 9.135, 4.335], [7.719, 9.537, 9.264], [7.472, 5.391, 7.876], [2.946, 4.406, 1.332], [2.149, 2.873, 6.298], [5.669, 2.593, 1.9], [9.395, 5.706, 10.243], [6.331, 8.375, 0.92], [6.004, 2.804, 7.155]], "Ca": [[9.997, 7.584, 7.452], [0.592, 4.596, 4.191], [2.363, 1.565, 3.525], [7.302, 5.052, 4.661], [6.693, 0.113, 4.269], [1.696, 5.653, 9.098], [5.093, 0.512, 9.411], [2.933, 8.99, 9.24], [5.821, 4.915, 10.718], [0.122, 3.195, 1.112]], "Ge": [[6.903, 8.106, 6.574], [0.677, 7.567, 4.841], [8.794, 3.067, 3.191], [7.702, 1.392, 10.605], [4.392, 10.486, 1.739], [1.16, 6.773, 1.48], [4.53, 6.62, 2.753], [4.278, 4.808, 5.323]], "O": [[10.2, 6.699, 0.769], [1.737, 8.338, 0.921], [0.517, 6.211, 5.918], [6.238, 2.273, 0.23], [1.458, 5.301, 0.568], [3.903, 10.493, 7.755], [3.986, 5.892, 6.641], [8.788, 6.162, 8.694], [5.301, 8.041, 7.243], [8.37, 6.709, 3.504], [9.509, 4.481, 2.416], [9.118, 0.881, 5.179], [1.896, 3.424, 2.375], [0.748, 10.7, 3.522], [4.815, 2.772, 8.484], [7.366, 0.473, 9.156], [10.002, 8.416, 5.159], [8.882, 2.62, 10.267], [7.153, 8.842, 5.03], [5.151, 5.412, 3.91], [2.754, 4.045, 5.077], [0.452, 2.008, 9.952], [0.595, 6.808, 3.19], [7.975, 5.46, 0.434], [3.018, 9.969, 2.775], [9.201, 9.315, 10.128], [8.024, 0.34, 1.068], [10.607, 9.637, 1.212], [5.564, 3.746, 5.748], [7.413, 3.685, 7.642], [2.291, 3.504, 7.936], [4.703, 1.233, 2.501], [8.785, 9.866, 3.158], [9.852, 1.787, 2.692], [2.98, 6.046, 2.222], [7.459, 6.425, 6.402], [3.338, 4.12, 10.278], [4.479, 10.317, 5.09], [4.673, 3.982, 1.658], [3.565, 6.913, 8.967], [3.158, 1.503, 5.955], [7.058, 2.815, 3.031], [8.0, 8.093, 1.383], [1.147, 10.303, 9.705], [9.045, 3.57, 4.898], [4.488, 7.884, 3.878], [8.005, 8.885, 7.661], [6.318, 8.956, 10.12], [3.928, 10.25, 0.115], [5.9, 5.797, 8.587], [5.829, 9.6, 2.124], [2.028, 8.582, 5.148], [2.92, 1.559, 9.697], [9.937, 2.471, 7.681], [0.607, 7.704, 9.197], [5.792, 1.14, 6.527], [0.659, 2.592, 5.454], [10.479, 4.391, 9.644], [5.488, 6.85, 1.309], [1.655, 0.773, 1.109]], "Si": [[1.567, 0.874, 10.338], [4.702, 6.653, 7.894], [4.294, 0.419, 6.409], [10.1, 2.859, 9.194], [3.34, 3.027, 9.098]]}}, "structure_relaxed_by_dft": {"cubic_cell_side_angstrom": 10.824, "positions_angstrom": {"Al": [[9.913, 0.283, 3.733], [8.564, 8.343, 4.076], [9.796, 2.277, 5.945], [0.11, 8.94, 10.364], [1.313, 10.002, 1.974], [8.863, 9.635, 1.247], [8.681, 6.372, 1.792], [3.431, 9.12, 4.342], [7.712, 9.537, 9.242], [7.472, 5.391, 7.86], [2.935, 4.401, 1.321], [2.14, 2.858, 6.289], [5.65, 2.596, 1.904], [9.385, 5.718, 10.223], [6.325, 8.363, 0.911], [6.022, 2.787, 7.151]], "Ca": [[9.982, 7.615, 7.45], [0.59, 4.588, 4.193], [2.349, 1.568, 3.52], [7.297, 5.043, 4.648], [6.685, 0.128, 4.27], [1.69, 5.639, 9.062], [5.092, 0.507, 9.409], [2.931, 8.965, 9.242], [5.806, 4.912, 10.702], [0.12, 3.213, 1.109]], "Ge": [[6.878, 8.102, 6.551], [0.669, 7.554, 4.842], [8.781, 3.061, 3.184], [7.692, 1.397, 10.597], [4.385, 10.47, 1.745], [1.163, 6.763, 1.472], [4.523, 6.606, 2.748], [4.279, 4.777, 5.314]], "O": [[10.189, 6.69, 0.769], [1.737, 8.338, 0.915], [0.511, 6.195, 5.926], [6.222, 2.274, 0.236], [1.449, 5.284, 0.555], [3.9, 10.476, 7.76], [3.977, 5.859, 6.636], [8.778, 6.182, 8.676], [5.275, 8.029, 7.224], [8.35, 6.699, 3.497], [9.486, 4.488, 2.414], [9.085, 0.879, 5.162], [1.885, 3.425, 2.374], [0.743, 10.672, 3.528], [4.827, 2.772, 8.472], [7.365, 0.487, 9.134], [9.973, 8.403, 5.152], [8.886, 2.619, 10.275], [7.13, 8.838, 5.006], [5.15, 5.393, 3.899], [2.744, 4.026, 5.063], [0.473, 2.022, 9.946], [0.589, 6.803, 3.188], [7.963, 5.454, 0.424], [3.011, 9.949, 2.781], [9.192, 9.304, 10.108], [8.005, 0.336, 1.073], [10.594, 9.633, 1.213], [5.575, 3.719, 5.735], [7.428, 3.682, 7.634], [2.291, 3.495, 7.923], [4.691, 1.237, 2.509], [8.774, 9.851, 3.145], [9.85, 1.786, 2.687], [2.965, 6.045, 2.207], [7.441, 6.418, 6.384], [3.34, 4.123, 10.263], [4.478, 10.297, 5.089], [4.659, 3.987, 1.657], [3.556, 6.894, 8.962], [3.158, 1.499, 5.952], [7.041, 2.811, 3.024], [7.992, 8.079, 1.375], [1.152, 10.296, 9.695], [9.036, 3.563, 4.896], [4.477, 7.868, 3.878], [7.981, 8.889, 7.638], [6.312, 8.957, 10.1], [3.914, 10.242, 0.118], [5.899, 5.79, 8.571], [5.825, 9.581, 2.121], [2.025, 8.563, 5.161], [2.936, 1.563, 9.697], [9.934, 2.444, 7.676], [0.612, 7.694, 9.189], [5.794, 1.127, 6.527], [0.65, 2.576, 5.443], [10.46, 4.397, 9.618], [5.479, 6.841, 1.298], [1.665, 0.772, 1.122]], "Si": [[1.582, 0.88, 10.335], [4.689, 6.636, 7.881], [4.292, 0.413, 6.409], [10.093, 2.857, 9.184], [3.351, 3.028, 9.083]]}}, "run_times": ["melt and quench on the learned potential PET-MAD-S 1.6 (with VASP's single points, to correct its pressure), 6 runs (96 to 101 atoms): 6,044 to 7,445 s each on 4 vCPUs (AMD EPYC).", "r²SCAN+rVV10 relaxation in VASP, 6 runs (96 to 101 atoms): 438 to 853 s each on 16 vCPUs (AMD EPYC, Intel Xeon).", "r²SCAN response to a field in VASP, 4 runs (96 to 101 atoms): 1,383 to 2,204 s each on 16 vCPUs (AMD EPYC, Intel Xeon).", "r²SCAN+rVV10 force constants in VASP, 4 runs (96 to 101 atoms): 1,216 to 1,330 s each on 16 vCPUs (AMD EPYC, Intel Xeon).", "r²SCAN+rVV10 elastic constants in VASP, 6 runs (96 to 101 atoms): 1,458 to 2,169 s each on 16 vCPUs (AMD EPYC, Intel Xeon).", "HSE06 levels in VASP, 4 runs (96 to 101 atoms): 179 to 281 s each on 16 vCPUs (AMD EPYC, Intel Xeon).", "r²SCAN optical spectrum in VASP, 4 runs (96 to 101 atoms): 698 to 1,177 s each on 16 vCPUs (AMD EPYC, Intel Xeon)."]}